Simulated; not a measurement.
{"formula": "Fe3Pt2", "space_group": "Fdd2", "property": "magnetic ground state among collinear orders", "method": {"name": "r²SCAN", "program": "dft", "known_error": "On metals of V to Ni other than oxides and halides in our tests, it told rightly whether a magnet has a net moment or is an antiferromagnet in 82 of 96, made strong magnets' net moments 14% too large on average, and gave moments to 13 of 22 that have no magnetic order. Its competing phases and elements may have used any of our builds. Put on one zero, their energies agreed within 0.13 meV per atom in nine of ten, but about one magnetic run in fifty ended in another state."}, "notes": ["The moments are spins alone, and a site's is that within a sphere whose radius is about 0.4 of its atom's shortest bond.", "A label such as Fe1 counts that element's sites, in the structure's order.", "The values with spin–orbit coupling rest on a further run, with no atom moved and the spins started along c. All the others leave it out.", "Moments that are too large can reverse the polarisation's sign, as they do in iron.", "r²SCAN puts the magnetic metals Cr, Fe and Co too low in energy beside many of their compounds, so one that has been made can seem unstable, most of all where that element is among its competing phases.", "In our tests r²SCAN made most magnetic metals' net moments too large, a few by over half. A weak moment can be several times too large, and even a large one may not be real."], "caution": "Some of these results are doubtful; see the notes after them.", "values": {"magnetic_order": "ferromagnetic", "kind_of_order_is_decided_in_this_method": true, "net_moment_μB_per_formula_unit": 10.1, "magnetisation_T": 1.71, "site_moments_μB": {"Fe1": 3.26, "Fe2": 3.16, "Pt": 0.43}, "spin_polarisation_at_fermi_level_percent": -39, "with_spin_orbit": {"sizes_of_spin_moments_μB": {"Fe": 3.18, "Pt": 0.43}, "net_spin_moment_μB_per_formula_unit": 10.06}, "without_it_on_the_same_k_points": {"sizes_of_spin_moments_μB": {"Fe": 3.19, "Pt": 0.43}, "net_spin_moment_μB_per_formula_unit": 10.11}, "list_of_orders": [{"order": "parallel spins", "energy_meV_per_magnetic_atom": 0}, {"order": "spins opposed in none of the Fe1–Fe2 pairs at 2.59 Å, half of the Fe2–Fe2 pairs at 2.60 Å and 1/4 of the Fe1–Fe2 pairs at 2.93 Å", "energy_meV_per_magnetic_atom": 102}, {"order": "spins opposed in half of the Fe1–Fe2 pairs at 2.59 Å, half of the Fe2–Fe2 pairs at 2.60 Å and 1/4 of the Fe1–Fe2 pairs at 2.93 Å", "energy_meV_per_magnetic_atom": 152}, {"order": "spins opposed in all of the Fe1–Fe2 pairs at 2.59 Å, 1/4 of the Fe2–Fe2 pairs at 2.60 Å and 3/8 of the Fe1–Fe2 pairs at 2.93 Å", "energy_meV_per_magnetic_atom": 154}]}, "structure": {"cell": {"a": 8.852, "b": 12.871, "c": 4.84}, "sites": [["Fe", "8a", 0, 0, 0], ["Fe", "16b", 0.0277, 0.1007, 0.4605], ["Pt", "16b", 0.0247, 0.1979, 0.9432]], "relaxed_in": "r²SCAN", "starting_structure": "a calculated one from the Alexandria database"}, "ground_state": {"method": "r²SCAN", "program": "dft", "energy_above_hull_meV_per_atom": 108}, "notes_on_the_results": {"notes": ["By their coarse meshes of k-points, the list's energies can be several meV off.", "The polarisation is averaged over about 0.1 eV, and is negative since it favours the minority spin.", "The search of magnetic orders also led to another form, with space group Cc and 13.74 Å³ per atom, which is 11 meV per atom lower. That form is ferromagnetic, with moments of up to 3.20 μB within atomic spheres.", "Another structure of this formula, one built by analogy with a form of Fe₃Ni₂, in space group P4/mmm, lies 91 meV per atom below the crystal.", "This is the lowest state, but for one that is told of below, found from 12 collinear starts. The list's distances and energies, per Fe, are from rougher runs with fewer k-points, on the structure relaxed from parallel spins. With the two compared states relaxed and with the full k-points, the best other state lies 56 meV per Fe higher. The list leaves out further states, from +155 up.", "The best other state, which lay at +102 meV per Fe in the rougher runs, has relaxed into a structure that differs from the ground state's by a strain of up to 1.7% and shifts of up to 0.27 Å. A start with parallel spins that is relaxed from there ends in another form, 11 meV per atom below the one whose results are given here. So the difference between the orders holds a change of structure, and isn't only a coupling of the spins."]}}